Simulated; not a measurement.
{"formula": "CaPdSn6", "space_group": "Amm2", "property": "optical response and colour of a metal", "method": {"name": "r²SCAN", "program": "dft", "known_error": "In our tests on 21 metals, its reflectance near 633 nm missed the measured one by 4 percentage points in the median, but by 19 to 28 in copper, TiN and AuAl₂, and in an earlier test by 38 in VN."}, "notes": ["The spectrum is that of independent particles, without local fields or spin–orbit coupling. The free electrons' damping isn't calculated, but taken as 0.1 eV. The transitions between bands are smeared by 0.1 eV, and their lifetimes, which would smooth peaks and dips, are left out.", "A reflectance is a flat surface's at normal incidence, and the colour is that of its mirror reflection in daylight. They and ε are means over polarisations. The film is free-standing and has that mean ε, and the sunlight is AM1.5G. The sphere is far smaller than the wavelength, and a value for a range is a mean over photon energy.", "The lowest plasmon is taken as the first energy at which ε₁ rises through zero with an ε₂ under 2, or under 5 if that zero is sharp. The strongest peak of energy loss can lie far higher. Over 8 eV ε₁ often grazes zero, so the plasmon can be many eV wide, and another zero could have counted. Its energy hasn't been tested against measurement.", "The remaining notes are on the crystal's structure and ground state.", "r²SCAN puts grey tin, the reference for Sn, about 0.1 eV per atom too far below white tin, the metal (against the real difference in Mehl et al., arXiv:2010.07168). So a metal's formation energy can be about 0.1 eV too high for each Sn atom, as our fit to measured intermetallics also finds, with a wide scatter. That changes its energy above the hull only where elemental Sn is a competing phase."], "structure": {"cell": {"a": 4.311, "b": 8.67, "c": 11.048}, "sites": [["Ca", "2a", 0, 0, 0], ["Pd", "2a", 0, 0, 0.4019], ["Sn", "2b", 0.5, 0, 0.2336], ["Sn", "2b", 0.5, 0, 0.769], ["Sn", "4d", 0, 0.2452, 0.7441], ["Sn", "4e", 0.5, 0.1778, 0.5054]], "relaxed_in": "r²SCAN", "starting_structure": "a calculated one from the Alexandria database"}, "values": {"unscreened_plasma_energy_of_free_electrons_eV": 5.13, "least_unscreened_plasma_energy_over_polarisations_eV": 4.14, "polarisation_of_plasmon_and_onset": "along a", "lowest_plasmon_eV": 13.26, "interband_onset_eV": null, "reflectance_percent": {"450 nm": 71, "550 nm": 73, "633 nm": 74, "650 nm": 74}, "permittivity_at_633_nm": {"ε1": -20, "ε2": 28}, "interband_ε2": {"0.5 eV": 126, "0.75 eV": 99, "1 eV": 68, "1.25 eV": 49, "1.5 eV": 40, "2 eV": 26, "3 eV": 12, "5 eV": 5.0}, "plasmonic_quality_−ε1/ε2_at_633_nm": 0.72, "colour_CIELAB": {"L*": 88, "a*": 0, "b*": 1, "C*": 1}, "sunlight_absorbed_by_an_opaque_piece_percent": 25, "daylight_through_a_10_nm_film_percent": 16, "width_of_hyperbolic_range_eV": 0.0, "absorption_of_a_small_sphere_in_water_um2_per_um3": {"400 to 700 nm": 11, "700 to 1350 nm": 2.6}, "mean_interband_ε2_from_800_to_2500_nm": 73}, "ground_state": {"method": "r²SCAN", "program": "dft", "energy_above_hull_meV_per_atom": 149, "magnetic_order": "none"}, "notes_on_the_results": {"notes": ["The free electrons' plasma energy is 5.13 eV (5.9 along a, 5.2 along b and 4.1 along c). The plasmon is given for light polarised along a, where the crystal conducts best. With the transitions between bands, the lowest plasmon lies at 13.26 eV, where that polarisation's ε₁ rises through zero and ε₂, with the free electrons' part, is 0.35.", "For light polarised along a, the ε₂ of the transitions between bands is already over 1 at 0.3 eV, the lowest energy that is looked at, so no onset is given. A clear window, in which it stays under 1 just above the plasmon, is looked for only where the plasmon lies under 5 eV.", "At 633 nm, depending on the polarisation, it reflects 76% along a, 76% along b and 69% along c, a contrast of 8 points by the unrounded values.", "The absorption of a small sphere of it in water has no strong, clear peak between 0.5 and 5 eV, but rises to 93 μm² per μm³ by 5 eV. The sphere's plasmon needs ε₁ near −3.5 and a small ε₂.", "From 0.41 eV to 0.61 eV, ε₁ is negative for one polarisation and positive for another. But to count as hyperbolic it has to be larger in size than ε₂ in both, and no such range is 0.05 eV wide. Within that stretch it comes nearest at 0.49 eV, where ε is −85 + 180i along a, −56 + 147i along b and 15 + 116i along c."]}, "run_times": {"this_property": ["r²SCAN single point with independent-particle optics (8 atoms, 288 k-points, 72-point k-mesh for the optics, 126 bands, k·p interpolation between the k-points): 60 s on 4 vCPUs (AMD EPYC)."]}}